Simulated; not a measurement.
{"what": "Modifying a surface, as before an etch: O replaced by 2 Br, on bare monoclinic HfO₂(-111)", "coverage": "4 exchanges in the cell, which is 3.1 per nm², or 4/3 for each (1×1) cell of the unreconstructed face", "series": "The coverage changes, through 1, 2, 4, 7 and 9 in the cell.", "method": "Plane-wave PAW DFT in our DFT code, with a smooth cutoff centred on 570 eV, a Γ-centred 2×2 mesh, a dipole correction, and Gaussian smearing of 0.02 eV, extrapolated to zero. Slabs and gases were relaxed in r²SCAN+rVV10. RPBE, rev-vdW-DF2 and HSE06 are single points on the r²SCAN+rVV10 structures and lattice, and of those only rev-vdW-DF2 has dispersion. The cell keeps the untreated lattice, so a modified layer can be strained. Energies have no zero-point, thermal or spin–orbit terms, and none is a barrier. Each slab's energy had a search for lower electronic states, spin-polarised ones included (a lighter one in HSE06). Each gas is the lowest of a few shapes, in each functional's own lowest spin, which needn't be the measured ground state.", "starting_surface": "Hf₃₆O₇₂, over 131.0 Å². The slab was cut from the bulk crystal, with 3 trilayers, of which the lowest is held. Its back is bare and relaxed.", "search": "Basin hopping with short anneals, on the learned potentials PET-MAD-XS and PET-MAD-S (1.6), which have no spin, tried 8,916 structures, with the added atoms on the surface, in its bonds and beneath it. The lowest structures on like materials and with other added elements were also tried here, first on a learned potential. The surface's own atoms could move, but none was added or lost beyond the exchange, which fixes only the net composition. A structure didn't count if a molecule had come off, if two like added atoms had bonded, if one lay among the held atoms, or if it stood over 6 Å above the starting top. DFT calculated 16 of them and relaxed 8, with PET-MAD-S choosing the optimiser's steps. The lowest in this cell needn't be the real surface's form, nor one that it can reach.", "known_errors": "This surface's values haven't been checked against measurements. On elemental metals, r²SCAN+rVV10 overbound 14 measured adatoms by a mean 12% of their bonds (0.41 eV), and RPBE erred by 5%. Against nine measured enthalpies of reactions among main-group gases, the bare electronic energies were off by a mean 2% (0.16 eV) in r²SCAN+rVV10, 8% in RPBE, 5% in rev-vdW-DF2 and 2% in HSE06. Against four of tungsten's fluorides, which also lack spin–orbit coupling, r²SCAN+rVV10 overbound by a mean 7% (0.9 eV). Removal energies haven't been checked against measurements, and aren't etch rates. They can jump by several eV between coverages, with how well the hole heals. Of about 1,600 whose remaining atoms another calculation also reached, a fifth were over 10% lower with the rest in its lowest known form. RPBE's removal energies can be far below the others'. In one test each on Si, TiN and HfO₂, relaxing the slabs in RPBE at its own volume raised them by 1, 5 and 19% (up to 0.65 eV), which closed under a fifth of that difference. A second search, twice as hard and from another seed, ended over 0.05 eV a cell above or below the first in 3 of 78 plain overlayers, and in 33 of 76 rebuilt layers. Those 33 differed by a median 3% of the mean reaction energy (0.04 eV), and four by over 10%. On the same structures and one k-point, VASP differed from our DFT code by a mean 0.7% in both 173 reaction energies (0.01 eV) and 100 removal energies (0.03 eV).", "lowest_structure_in_r²SCAN+rVV10": "The added atoms lie on the surface, and break none of its back bonds.", "reaction_energies_eV (negative is downhill)": [{"reaction": "O(surface) + 2 HBr(g) → 2 Br(surface) + H₂O(g)", "mean_from_the_starting_surface": {"r²SCAN+rVV10": -1.86, "RPBE": -0.67, "rev-vdW-DF2": -1.52, "HSE06": -1.42}, "methods_on_its_sign": "they agree", "mean_from_2_to_4_in_the_cell": {"r²SCAN+rVV10": -1.35, "RPBE": -0.14, "rev-vdW-DF2": -1.04, "HSE06": -0.89}}, {"reaction": "O(surface) + Br₂(g) → 2 Br(surface) + 1/2 O₂(g)", "mean_from_the_starting_surface": {"r²SCAN+rVV10": -0.42, "RPBE": 0.74, "rev-vdW-DF2": 0.02, "HSE06": 0.11}, "methods_on_its_sign": "they disagree"}], "taking_off_an_atom": {"about": "The energy to take one atom of the surface into the gas, alone or with ligands from within 5 Å. PET-MAD-S ranked up to 12 unlike atoms that have enough within that reach, mostly with only their own and the nearest others, and DFT relaxed what the easiest of those left behind. That had no further search, so each value is an upper bound on its reaction's energy in this cell. A lone atom was taken from a modified site. Bonds and moves are net changes, since a like atom can drop into the hole. Only these products were tried.", "from_this_surface": [{"leaves_as": "HfBr₄(g)", "its_unpaired_electrons_in_r²SCAN+rVV10": 0, "energy_eV": {"r²SCAN+rVV10": 6.16, "RPBE": 1.58, "rev-vdW-DF2": 5.13, "HSE06": 4.22}, "methods_on_the_sign": "they agree", "bonds_cut": {"Hf–O": 6, "Hf–Br": 6}, "net_bonds_gained_by_the_rest": {"Hf–Br": -2}, "its_ligands": "It had 1 of its 4 ligands, and took 3 from other atoms.", "atoms_tried": 9, "largest_move_of_the_rest_Å": 0.93}]}, "the_modified_layer": {"about": "All in r²SCAN+rVV10, as means over each group. For the surface's own atoms, two numbers are the values before and after the modification. Bonds are judged by distance. A back bond joins two of the starting surface's atoms, other than H and terminal groups, and counts as broken once it's 25% longer or another atom has gone into it. ICOHP (more negative for a stronger covalent bond, and not a bond energy) and the bond order ICOBI come from our DFT code's own, still provisional projection, and compare only between bonds of the same elements. Bader's charges are left out where their basins are in doubt. Löwdin's depend on the projection, and show only trends.", "added_atoms": [{"atoms": "6 Br, bonded to 2 Hf", "height_over_those_Å": 2.15, "Bader_charge_e": -0.64, "Löwdin_charge_e": -0.25, "Br–Hf": {"length_Å": 2.782, "range_Å": [2.66, 3.04], "ICOHP_eV": -2.92, "ICOBI": 0.5}}, {"atoms": "1 Br, bonded to 3 Hf", "height_over_those_Å": 1.69, "Bader_charge_e": -0.66, "Löwdin_charge_e": -0.18, "Br–Hf": {"length_Å": 2.841, "range_Å": [2.8, 2.89], "ICOHP_eV": -2.45, "ICOBI": 0.38}}, {"atoms": "1 Br, bonded to 1 Hf", "height_over_those_Å": 2.56, "Bader_charge_e": -0.65, "Löwdin_charge_e": -0.36, "Br–Hf": {"length_Å": 2.569, "ICOHP_eV": -4.72, "ICOBI": 0.86}}], "lowest_and_highest_added_atom_over_the_starting_top_Å": [0.5, 1.54], "mean_distance_to_the_nearest_like_added_atom_Å": {"Br": 3.61}, "the_surface's_atoms": [{"atoms": "8 Hf, bonded to 1 Br of the added atoms", "rise_Å": -0.05, "Bader_charge_e": [2.69, 2.66], "change_of_Löwdin_charge_e": -0.1, "back_bonds_an_atom": {"before": 6.4, "kept": 5.9, "lost_in_the_exchange": 0.5}, "kept_back_bonds": {"to": "O", "length_Å": [2.149, 2.127], "ICOHP_eV": [-4.43, -4.54], "ICOBI": [0.547, 0.544]}}, {"atoms": "4 Hf, bonded to 2 Br of the added atoms", "rise_Å": 0.0, "Bader_charge_e": [2.69, 2.63], "change_of_Löwdin_charge_e": -0.16, "back_bonds_an_atom": {"before": 6.0, "kept": 4.8, "lost_in_the_exchange": 1.2}, "kept_back_bonds": {"to": "O", "length_Å": [2.147, 2.087], "ICOHP_eV": [-4.49, -4.96], "ICOBI": [0.555, 0.607]}}], "broken_back_bonds_in_the_cell": 0}, "levels_eV": {"about": "The edges are the highest filled and lowest empty levels on the mesh, from the vacuum over the top face. The whole slab's are often states of its untreated back. They are a thin slab's, which may be surface states, and aren't the bulk's ionisation energy or electron affinity.", "edges": {"r²SCAN+rVV10": {"before": {"whole_slab": [-6.84, -2.36]}, "after": {"whole_slab": [-6.96, -3.71]}}, "HSE06": {"before": {"whole_slab": [-7.53, -1.91]}, "after": {"whole_slab": [-7.43, -3.33]}}}, "rise_of_the_vacuum_level_over_the_held_atoms'_potential": {"r²SCAN+rVV10": 1.12, "RPBE": 1.12, "rev-vdW-DF2": 0.98, "HSE06": 1.15}}, "other_structures": {"others_that_r²SCAN+rVV10_relaxed_to_within_0.01_to_0.2_eV_a_cell": 3, "some_with_other_sites_or_bonds (which needn't be the next lowest)": [{"r²SCAN+rVV10_energy_above_this_one_eV_a_cell": 1.37, "added_atoms": "7 Br bonded to 2 Hf; 1 Br bonded to 1 Hf. Broken bonds of the surface's own: 2."}]}, "structure": {"about": "Relaxed in r²SCAN+rVV10, in Cartesian Å, and without its 62 deepest atoms.", "cell": [[11.87, 0.0, 0.0], [-4.945, 11.033, 0.0], [0.0, 0.0, 28.0]], "added": ["Br -0.93 7.00 12.31", "Br 2.78 6.70 11.85", "Br 6.08 2.73 11.85", "Br -2.92 10.36 11.85", "Br 0.63 2.81 11.58", "Br 6.77 6.24 11.56", "Br 1.17 10.08 11.52", "Br 9.40 1.52 11.28"], "others": ["O 3.28 1.70 10.22", "O 3.94 9.04 10.20", "O -2.36 5.29 10.15", "Hf 4.91 7.18 9.89", "Hf -1.20 3.67 9.82", "Hf -0.72 10.88 9.82", "O 4.09 5.21 9.82", "O 6.35 8.78 9.81", "Hf -1.10 6.97 9.75", "O -1.53 8.95 9.74", "O 0.11 5.13 9.66", "Hf 4.47 3.25 9.55", "Hf 5.21 10.46 9.53", "O 0.18 0.17 9.46", "Hf -3.57 9.36 9.44", "Hf 2.05 5.70 9.42", "Hf 7.36 2.00 9.42", "O 0.90 7.50 9.41", "O 5.55 1.33 9.26", "Hf 1.51 1.71 9.17", "Hf 2.14 9.05 9.17", "Hf 7.76 5.38 9.14", "O 6.45 3.84 9.13", "O -3.23 7.35 8.89", "O 8.16 0.12 8.86", "O 2.36 3.68 8.83", "O 8.88 3.37 8.69", "O 3.26 7.27 8.58", "O -2.41 10.98 8.58", "O -0.27 2.64 8.40", "O 6.05 6.46 8.36", "O 0.47 10.01 8.35", "O -1.12 6.56 7.63", "O 5.16 10.19 7.58", "O 4.44 2.93 7.55", "O -3.97 9.29 7.29", "O 1.64 5.63 7.26", "O 7.23 1.92 7.22", "O 8.07 5.47 7.08", "O 2.47 9.20 7.06", "O 1.75 1.84 7.05", "Hf -2.79 7.46 6.79"]}, "beyond_DFT": {"method": "The RPA is exact exchange and the random-phase approximation's correlation on PBEsol's orbitals, in our DFT code, as single points without spin on the r²SCAN+rVV10 structures, and rSE adds renormalised single excitations. The slabs have one shifted k-point, or 2×2 where that needed a large correction, and 10 Å or more of vacuum, and the response a cutoff of 200 eV, with our DFT code's own corrections for the mesh and that cutoff. A 2×2 mesh moved three such energies by at most 2%, and six with large corrections by 1 to 22% (about 0.02 eV at most). 400 eV moved three on Si(100) by about 1%. These values haven't been checked against measurements.", "k_mesh": "1×1", "reaction": "O(surface) + 2 HBr(g) → 2 Br(surface) + H₂O(g)", "mean_from_the_starting_surface_eV": {"RPA": -1.68, "RPA+rSE": -1.72}, "doubts": ["rSE may overbind on a metal with an empty d shell: against 13 measured adsorptions on TiO₂ it did so by a mean 29% (0.23 eV), where the plain RPA erred by 8%."]}, "run_times": ["r²SCAN+rVV10 relaxation of the starting surface in our DFT code, with other functionals' single points (108 atoms): 774 s on 16 vCPUs (AMD EPYC).", "r²SCAN+rVV10 relaxations of a gas in our DFT code, with other functionals' single points, 5 runs (2 to 5 atoms): 143 to 800 s each on 8 vCPUs (AMD EPYC).", "relaxations with the treatment undone, on the learned potential PET-MAD-S (1.6): 122 s on 16 vCPUs (AMD EPYC).", "HSE06 single points in our DFT code, from r²SCAN+rVV10's states, 2 runs (108 to 112 atoms): 64 to 95 s each on one H200.", "basin hopping on the learned potentials PET-MAD-XS and PET-MAD-S (1.6), 2 runs (112 atoms): 2,286 to 2,979 s each on 16 vCPUs (AMD EPYC).", "r²SCAN+rVV10 relaxations of a coverage's candidates in our DFT code, with other functionals' single points (112 atoms): 4,507 s on 16 vCPUs (Intel Xeon).", "relaxations with a learned potential, and not DFT, 2 runs (112 atoms): 1 to 2 s each on one shared H100.", "r²SCAN+rVV10 relaxations of the surfaces that products leave behind, in our DFT code, with other functionals' single points (107 atoms): 2,697 s on 16 vCPUs (Intel Xeon).", "the RPA on PBEsol's orbitals, in our DFT code, 3 runs (2 to 112 atoms): 13 to 60 s each on one H200.", "the RPA on PBEsol's orbitals, in our DFT code (3 atoms): 14 s on one H100."]}